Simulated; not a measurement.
{"formula": "MnPd2Te3", "space_group": "P2_1/m", "property": "Bader charges", "method": {"name": "r²SCAN+rVV10, with Bader's analysis of the density", "program": "our DFT code", "known_error": "In our tests on over 100 crystals, our DFT code's and VASP's mean charges of an element differed by 0.01 e in the median, and by about 0.3 e at most, in perchlorates, where our DFT code's match a calculation with all the electrons."}, "notes": ["Sites are numbered by element in the order of the structure's list, and are given only where an element's atoms differ by 0.05 e or more.", "A Bader charge is not an oxidation state: in a salt it's usually smaller, and in an alloy it also counts how the atoms share the space.", "Our own script averages the atoms' charges, and gives any maximum of the density on a bond between two like atoms of a non-metal or metalloid to those atoms.", "Electrons between the atoms, as in an electride, count as an atom's unless the density has a maximum there.", "The values leave out spin–orbit coupling.", "The remaining notes are on the crystal's structure and ground state.", "r²SCAN+rVV10 can give a metal moments that are too large, or that the real one lacks, and can choose the wrong order."], "values": {"mean_charges_e": {"Mn": 0.93, "Pd": -0.31, "Te": -0.1}, "charges_of_unlike_sites_e": {"Pd1": -0.36, "Pd2": -0.26, "Te1": 0.0, "Te2": -0.09, "Te3": -0.22}, "mean_basin_volumes_Å3": {"Mn": 12.7, "Pd": 18.8, "Te": 30.3}}, "structure": {"cell": {"a": 7.32, "b": 3.972, "c": 9.875, "beta": 100.65}, "sites": [["Mn", "2e", 0.197, 0.25, 0.2088], ["Pd", "2e", 0.0605, 0.25, 0.9227], ["Pd", "2e", 0.6076, 0.25, 0.5984], ["Te", "2e", 0.5841, 0.25, 0.3239], ["Te", "2e", 0.7065, 0.25, 0.9967], ["Te", "2e", 0.9735, 0.25, 0.6529]], "relaxed_in": "r²SCAN+rVV10", "starting_structure": "a calculated one from the Alexandria database"}, "ground_state": {"method": "r²SCAN+rVV10", "program": "our DFT code", "energy_above_hull_meV_per_atom": 133, "magnetic_order": "antiferromagnetic"}, "run_times": {"this_property": ["Our DFT code, r²SCAN+rVV10 single point with Bader charges (24 atoms, 160 k-points, spin-polarised): 2.5 min on 16 vCPUs (Intel Xeon)."]}}